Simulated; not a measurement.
{"formula": "Rb3K(CO3)2", "space_group": "P-3m1", "property": "orbital make-up of the electronic states", "method": {"name": "r²SCAN, with Löwdin's projections of the states", "program": "our DFT code", "known_error": "In our tests on 61 crystals, our DFT code and VASP agreed within 0.05 eV on a centre and 1 point on a share nine times in ten, but another choice of orbitals often changes a share by 10 to 60% of itself, and typically moves a centre by 0.1 eV, or by 0.3 for an early metal's d and 0.7 for a metal's p."}, "notes": ["Our DFT code projects the states on free atoms' orbitals, made orthogonal by Löwdin's method, and our own script averages over energy, so counts and shares are approximate.", "A shell's centre is the mean energy of the middle 80% of its filled states, over all its element's atoms, and its marks are the means around their 10% and 90% points. Its count includes its share of the bonds, so a formally empty shell has one too.", "What a shell has below the lowest energy that is counted, as in the 2s bands of N, O and F, is left out, so its count can be short.", "Energies are from the valence-band top, and states are counted down to −12 eV, or −17 for Rb 4p and K 3p. A shell may have gaps between its marks, so its centre is a mean and needn't be a level. Weight in a distant band can pull a mark far out, and the centre too.", "The shares of the highest filled and the lowest empty state are means over any states that are degenerate with them. Those within 0.3 eV can differ, since a flatter band nearby can outweigh that state.", "These states are calculated without spin–orbit coupling, which would split Rb 4p.", "The remaining notes are on the crystal's structure and ground state.", "The gap in r²SCAN is typically 20 to 30% too narrow, by our tests."], "caution": "Some of these results are doubtful; see the notes after them.", "values": {"filled_shells": {"Rb 4p": {"electrons_per_atom": 6.0, "centre_eV": -9.86, "lower_mark_eV": -10.1, "upper_mark_eV": -9.4}, "K 3p": {"electrons_per_atom": 6.0, "centre_eV": -12.37, "lower_mark_eV": -12.5, "upper_mark_eV": -12.1}, "C 2p": {"electrons_per_atom": 1.4, "centre_eV": -5.7, "lower_mark_eV": -5.9, "upper_mark_eV": -5.6}, "O 2p": {"electrons_per_atom": 4.9, "centre_eV": -2.84, "lower_mark_eV": -6.5, "upper_mark_eV": -0.5}}, "shares_within_0.3_eV_of_the_valence_band_top_percent": {"O 2p": 98, "the rest": 2}, "shares_within_0.3_eV_of_the_conduction_band_bottom_percent": {"O 2p": 1, "the rest": 99}, "shares_of_the_highest_filled_state_percent": {"O 2p": 99, "the rest": 1}, "shares_of_the_lowest_empty_state_percent": {"the rest": 100}}, "structure": {"cell": {"a": 5.92, "c": 7.021}, "sites": [["Rb", "1a", 0, 0, 0], ["Rb", "2d", "1/3", "2/3", 0.2866], ["K", "1b", 0, 0, 0.5], ["C", "2d", "1/3", "2/3", 0.7339], ["O", "6i", 0.2073, 0.7927, 0.7323]], "relaxed_in": "r²SCAN", "starting_structure": "a calculated one from the Alexandria database"}, "ground_state": {"method": "r²SCAN", "program": "our DFT code", "energy_above_hull_meV_per_atom": 3, "magnetic_order": "none"}, "notes_on_the_results": {"notes": ["The highest energy at which Rb 4p holds most of the states is −9.58 eV, and the next band begins 1.65 eV above that. The highest energy at which K 3p holds most of the states is −12.28 eV, and the next band begins 2.05 eV above that.", "The rest of the states lies in shells that aren't named, such as most elements' outer s, or in no orbital, as between the atoms. At the conduction-band bottom it is so large that the named shells are a poor description. Most metals' empty p shells aren't projected on, so their neighbours' counts and shares take in part of that weight."]}, "run_times": {"this_property": ["Our DFT code, r²SCAN single point with density of states (12 atoms, 100 k-points, 968-point k-mesh for the density of states): 9 s on 16 vCPUs (Intel Xeon)."]}}